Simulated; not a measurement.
{"formula": "ZrSiO4", "space_group": "I4_1/amd", "property": "shifts of the vibrations at Γ with pressure", "method": {"name": "harmonic modes at Γ, from force constants by perturbation theory in r²SCAN, in cells with 2% less and more volume, with the shape and atoms relaxed", "program": "The DFT code, with our own scripts for the modes and their slopes", "known_error": "In our tests on 14 insulators without moments, half of 62 measured slopes, all under 10 cm⁻¹ per GPa, were met within 0.4, and nine in ten within 1.1."}, "notes": ["A Grüneisen parameter is −d ln ν/d ln V, and a slope is that times the frequency over the bulk modulus, both at zero pressure and 0 K.", "In our tests, two codes' Grüneisen parameters differed by up to 0.15 for lines above 170 cm⁻¹, and mostly by up to 0.4 for those from 90 to 150, and none under 90 was compared. For a line near 90 cm⁻¹ that pressure softens fast, they were −5.9 and −4.4.", "Polar modes are taken at their transverse frequencies.", "The remaining notes are on the crystal's structure and ground state.", "The gap in r²SCAN is typically 20 to 30% too narrow, by our tests."], "structure": {"origin_choice": 2, "cell": {"a": 6.624, "c": 5.988}, "sites": [["Zr", "4a", 0, 0.75, 0.125], ["Si", "4b", 0, 0.25, 0.375], ["O", "16h", 0, 0.066, 0.1959]], "relaxed_in": "r²SCAN", "starting_structure": "a measured one from the Crystallography Open Database"}, "values": {"highest_mode_slope_cm-1_per_GPa": 5.6, "highest_mode_gruneisen_parameter": 1.24, "least_gruneisen_parameter_of_modes_from_50_cm-1": -5.6, "modes": [{"frequency_cm-1": 138, "symmetry": "B1u", "allowed_in": "neither Raman nor infrared", "gruneisen_parameter": -5.6, "slope_cm-1_per_GPa": -3.5, "kinetic_energy_and_motion": "O 100%; turns SiO₄ groups"}, {"frequency_cm-1": 199, "symmetry": "Eg", "allowed_in": "Raman", "gruneisen_parameter": -0.51, "slope_cm-1_per_GPa": -0.5, "kinetic_energy_and_motion": "O 66%, Si 18%, Zr 17%"}, {"frequency_cm-1": 347, "symmetry": "Eg", "allowed_in": "Raman", "gruneisen_parameter": 3.2, "slope_cm-1_per_GPa": 5.0, "kinetic_energy_and_motion": "O 55%, Zr 27%, Si 18%; stretches Zr–O"}, {"frequency_cm-1": 386, "symmetry": "B1g", "allowed_in": "Raman", "gruneisen_parameter": 1.09, "slope_cm-1_per_GPa": 1.9, "kinetic_energy_and_motion": "O 68%, Si 30%; shifts SiO₄ groups"}, {"frequency_cm-1": 434, "symmetry": "A1g", "allowed_in": "Raman", "gruneisen_parameter": 0.64, "slope_cm-1_per_GPa": 1.2, "kinetic_energy_and_motion": "O 100%; bends SiO₄ groups"}, {"frequency_cm-1": 542, "symmetry": "Eg", "allowed_in": "Raman", "gruneisen_parameter": 0.33, "slope_cm-1_per_GPa": 0.8, "kinetic_energy_and_motion": "O 71%, Si 25%; bends SiO₄ groups"}, {"frequency_cm-1": 632, "symmetry": "B1g", "allowed_in": "Raman", "gruneisen_parameter": 0.75, "slope_cm-1_per_GPa": 2.1, "kinetic_energy_and_motion": "O 67%, Si 32%; bends SiO₄ groups"}, {"frequency_cm-1": 924, "symmetry": "Eg", "allowed_in": "Raman", "gruneisen_parameter": 1.25, "slope_cm-1_per_GPa": 5.2, "kinetic_energy_and_motion": "O 66%, Si 34%; stretches Si–O antisymmetrically"}, {"frequency_cm-1": 969, "symmetry": "A1g", "allowed_in": "Raman", "gruneisen_parameter": 1.2, "slope_cm-1_per_GPa": 5.2, "kinetic_energy_and_motion": "O 100%; stretches Si–O symmetrically"}, {"frequency_cm-1": 1011, "symmetry": "B1g", "allowed_in": "Raman", "gruneisen_parameter": 1.24, "slope_cm-1_per_GPa": 5.6, "kinetic_energy_and_motion": "O 64%, Si 35%; stretches Si–O antisymmetrically"}], "other_modes_as_cm-1_and_gruneisen_parameter": [[212, 1.74], [220, 0.06], [252, -0.75], [265, -0.82], [271, 2.13], [327, 1.28], [371, 1.04], [405, 0.24], [429, 0.24], [562, 0.75], [599, 0.83], [868, 1.39], [940, 1.27], [977, 1.27]], "bulk_modulus_GPa": 223, "percent_change_of_axes_for_1_percent_of_volume": {"a": 0.4, "c": 0.21}}, "measured": ["Measured: bulk modulus 227.9 GPa (zircon, single crystal, 298 K, adiabatic, nonmetamict).", "Measured: bulk modulus 227 GPa (zircon).", "Measured: bulk modulus 234 GPa (zircon, single crystal, 298 K, assumed K' of 4; data considered anomalous, high-pressure X-ray diffraction)."], "ground_state": {"method": "r²SCAN", "program": "dft", "energy_above_hull_meV_per_atom": 0, "magnetic_order": "none"}, "notes_on_the_results": {"notes": ["A separate calculation of its harmonic spectrum, by frozen waves, found no imaginary mode at its own wavevectors."]}, "run_times": {"this_property": ["r²SCAN relaxation in a fixed cell, 5 runs (12 atoms, 7×7×7 k-mesh): from 4 s (1 step) to 51 s (5 steps) on 16 vCPUs (Intel Xeon), summing to 1.7 min.", "r²SCAN DFPT Γ-point phonons with their ground state, 3 runs (12 atoms, 4×4×4 k-mesh): 26 to 27 s each on 16 vCPUs (AMD EPYC), summing to 79 s.", "Together these used 48 vCPU-minutes."]}}